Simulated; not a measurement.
{"formula": "Co4Nb2O9", "space_group": "P-3c1", "property": "a calculation that gave no result", "of": "the electronic and static permittivities, Born charges and optical vibrations at Γ", "method": {"name": "the dielectric response, starting from the crystal as relaxed in B3LYP", "program": "our DFT code", "in_general": "Perturbation theory gives the electronic permittivity and, except in most magnets, the Born charges. Where it can't take the ground state's functional, another stands in. Harmonic vibrations give the ions' part. Against measurements, r²SCAN's electronic permittivity was typically 5% off (HSE06's 2%), at worst 31% high or 66% low, and the top frequency 3%. Across 120 crystals, r²SCAN's static permittivity was typically 4% off below 20, and 21% above. Our DFT code gives the electrons' response and force constants. A repeat uses VASP. Our own scripts take slopes where runs give only forces or Berry phases, impose symmetry and sum rules, find the modes, and apply Gonze and Lee's formulas."}, "notes": ["Its times may leave out other runs that it had begun."], "structure": {"cell": {"a": 5.216, "c": 14.263}, "sites": [["Co", "4d", "1/3", "2/3", 0.015], ["Co", "4d", "1/3", "2/3", 0.3031], ["Nb", "4c", 0, 0, 0.1414], ["O", "6f", 0.2868, 0, 0.25], ["O", "12g", 0.0211, 0.338, 0.9157]], "relaxed_in": "B3LYP", "starting_structure": "a measured one from the Crystallography Open Database"}, "notes_on_the_results": {"notes": ["The hybrid's run starts from a semilocal one with whole bands filled, and that did not reach self-consistency, as can happen where it has no gap."]}, "run_times": {"this_calculation": ["Our DFT code, B3LYP DFPT Γ-point phonons with their ground state, with its SCF unconverged, 2 runs (30 atoms, 36 k-points, spin-polarised): 76 s to 3.2 min each on 32 vCPUs (AMD EPYC)."]}}